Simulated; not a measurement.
{"formula": "Sc2S3", "space_group": "R-3", "property": "surface energy and band edges", "of": {"face": "(1 0 -1 1)", "terminations": ["S, with Sc at 0.27 Å beneath it as cut", "S, with Sc at 0.55 Å, S at 1.10 Å and S at 1.98 Å beneath it as cut"]}, "method": {"name": "r²SCAN on a slab", "program": "dft"}, "notes": ["The cut breaks 12.2 Sc–S (2.54 to 2.64 Å) bonds per nm², for the two new faces together.", "The slab's two sides differ, so its energy and stress are their means, and any pair of numbers is in the order of the terminations.", "The slab is bare and stoichiometric. A learned potential (PET-OMat) chose its cut.", "The remaining notes are on the crystal's structure and ground state.", "The gap in r²SCAN is typically 20 to 30% too narrow, by our tests."], "caution": "Some of these results are doubtful; see the notes after them.", "values": {"mean_surface_energy_J_per_m2": null, "ionisation_energy_eV": null, "electron_affinity_eV": null}, "structure": {"cell": {"a": 6.425, "c": 18.255}, "sites": [["Sc", "3a", 0, 0, 0], ["Sc", "3b", 0, 0, 0.5], ["Sc", "6c", 0, 0, 0.1816], ["S", "18f", 0.0121, 0.3202, 0.0884]], "relaxed_in": "r²SCAN", "starting_structure": "a calculated one from the Alexandria database", "slab": {"atoms": 40, "thickness_A": 21.3, "surface_cell": {"a": 6.42, "b": 7.13, "gamma": 116.8}}}, "ground_state": {"method": "r²SCAN", "program": "dft", "energy_above_hull_meV_per_atom": 22, "magnetic_order": "none"}, "notes_on_the_results": {"notes": ["As cut, the slab has an electric field inside, from a polar cut or from charge that passes between its sides, and it wasn't relaxed. Another termination of this face needn't have one. Such a field tilts a slab's levels, and makes its energy depend on its thickness. So its figures are unreliable, and none is given as a value.", "The remaining notes are on the crystal's structure and ground state.", "The crystal lies 22 meV per atom above another structure of this formula, one from the Materials Project in space group Fddd."], "on_the_method": {"known_error": "None applies, since it gives no value."}}, "run_times": {"this_property": ["The learned potential PET-OMat, first guess at the structure, which DFT may not use (10 atoms): 9 s on 4 vCPUs (AMD EPYC).", "The learned potential PET-OMat, screening and relaxations of candidate slabs, 3 runs (at most 128 atoms): from 48 s (1 face) to 7.7 min (14 faces) on 16 vCPUs, summing to 10 min.", "r²SCAN relaxation in a fixed cell, 6 runs (cell with vacuum): from 23 s (60 atoms, 6 k-points, 5 steps) to 45 s (80 atoms, 4 k-points, 4 steps) on 16 vCPUs, summing to 3.3 min.", "r²SCAN single point, 12 runs: from 10 s (60 atoms, 4 k-points, cell with vacuum) to 83 s (80 atoms, 8 k-points, cell with vacuum) on 16 vCPUs, summing to 6.4 min.", "r²SCAN single point, 4 runs: from 7 s (10 atoms, 60 k-points) to 13 s (20 atoms, 32 k-points) on 4 vCPUs (AMD EPYC), summing to 40 s.", "r²SCAN single point with band energies, 3 runs (80 atoms, cell with vacuum): from 52 s (8 k-points, bands at 17 k-points) to 60 s (6 k-points, bands at 17 k-points) on 16 vCPUs (AMD EPYC), summing to 2.8 min.", "r²SCAN single point with band energies (10 atoms, 50 k-points, bands at 1 k-point): 5 s on 4 vCPUs (AMD EPYC).", "HSE06 single point with band energies (10 atoms, 50 k-points, bands at 2 k-points): 14 s on 16 vCPUs (AMD EPYC).", "HSE06 single point, 3 runs (4 k-points, cell with vacuum): from 57 s to 2.1 min (both of those: 60 atoms) on 16 vCPUs, summing to 4.4 min.", "Together these used 7.3 vCPU-hours.", "These runs were for 4 cuts of its faces together."]}}